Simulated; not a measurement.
{"material": "amorphous SiO₂/largely crystalline HfO₂ with an oxide layer of 50% Pa and 50% Ta, at 3.6×10¹⁴ cations/cm²", "family": "thinner and thicker dipole layers between amorphous silica and largely crystalline hafnia", "design": {"dopant": "Ta", "codopant": "Pa", "share": 50, "cations": 4}, "added_cations_1e14_per_cm2": {"Pa": 1.81, "Ta": 1.81}, "method": "Learned potentials made this structure. NEP89 quenched the two films, and PET-MAD relaxed them, and then, with every mass set to 25 u, melted the middle of the stack at 5000 K, held it at 3200 K for 4.5 ps, cooled it to 1400 K in 9 ps and then to 100 K, and relaxed it. r²SCAN at 500 eV (PAW, Γ point, dipole correction) then relaxed it for up to 12 steps, towards 0.12 eV/Å. Atoms tagged 0 stayed where the potentials put them, and those tagged 2 moved as one body. The undoped stacks' and crystalline oxides' values were calculated beforehand in the DFT code, with the same PAW files. A threshold shift is the vacuum step of a blank, which is the same stack with a layer of HfO₂, less this stack's. The blank's layer has as many cations as this one. What HSE06 adds to the blank is taken from a blank with eight. No cell was tested for whether bonds still join the silica to the hafnia.", "check_against_measurements": "At this dose the method failed its check. With La, Al and Y, mean shifts from the blank were 0.165 V off, where predicting no shift gives 0.166, though the three came out in the measured order. From the stack with no layer, which wasn't the check's zero, they were 0.05 V off. The measured values were interpolated or scaled from other doses, and the other elements and quantities are unchecked at this one. No measured shift was compared for Pa. Measured with Ta alone, in other stacks: about +0.1 V from a cap of unknown dose (Sato et al., VLSI Symposium 2008).", "limits": "There is no silicon channel, gate metal or fixed charge, and the layer was put at the interface by hand. The potentials have no explicit long-range electrostatics. PET-MAD's energies favour large dipoles more than r²SCAN's do, so it probably exaggerates differences between layers. The slab's free faces can set its gap. The melt's height is fixed by an assumed volume for each oxide, which the added thickness mostly repeats.", "note": "This is one small glass. Its step scatters from glass to glass by 0.6 to 1.2 V, depending on the layer, so only the mean of many is a prediction. A state's shares are as the DFT code divides it among the atoms, and another division would give other shares.", "zero_of_the_shifts": "The blank only adds HfO₂ to HfO₂, which should shift nothing, yet its vacuum step lies 0.21 ± 0.05 V from that of the stack with no layer, for an unknown cause. So the zero of these shifts is unsure by about that much, and those from the blank were mostly more negative than the measured ones.", "threshold_shift_of_all_cells_V": {"mean": -0.216, "standard_error": 0.064, "cells": 125, "mean_from_the_stack_with_no_layer": -0.003}, "r2SCAN": {"vacuum_step_hafnia_less_silica_eV": -1.284, "slab_gap_eV": 3.14, "highest_filled_state_shares": {"O": 0.94, "Si": 0.0, "Hf": 0.06, "Ta": 0.0, "Pa": 0.0}, "lowest_empty_state_shares": {"O": 0.11, "Si": 0.0, "Hf": 0.01, "Ta": 0.0, "Pa": 0.87}, "threshold_shift_V": 0.362, "largest_force_left_eV_per_angstrom": 0.381, "dopants": {"Pa": {"effective_coordination_number": 4.21, "oxygen_bond_angstrom": 2.089, "share_of_its_oxygens_on_Si": 0.5, "share_of_its_oxygens_on_Hf": 0.8}, "Ta": {"effective_coordination_number": 6.12, "oxygen_bond_angstrom": 2.003, "share_of_its_oxygens_on_Si": 0.0, "share_of_its_oxygens_on_Hf": 1.0}}, "Si_O_Si_bridges": 40, "oxygens_on_one_Si": 16, "O_O_bonds": 0}, "structure_from_the_learned_potentials": {"cell_angstrom": [10.5, 10.5, 28.0], "elements": "O O Si Si Si O O O Si O O Si O O Si O Si O Si Si O O O O O Si O Si O O O O Si O Si Si O O Si O O O O Si O O O O O O Si O O Si O O O O O O Si O Si O Si Si O O O Si Si O O O O O O O Hf O O Hf O Hf O Hf Hf O Hf O Hf Hf O O Hf O O O Hf O O O O O O Hf O O Hf O O Hf O O Hf O Hf O Hf O Hf Hf Hf O Hf O Hf O O O Hf O O O O O O O O O Hf O O Hf Ta Ta O Pa O O O O O O O O O Pa", "tags": "11100011100110011011101000011110000000100010011110101111001111101011100022111121112122111221121122212221122111211111211112212211121212112211111211111111111111", "positions_angstrom": [[2.338, 9.111, 9.467], [10.069, 10.048, 12.681], [1.234, 7.653, 13.229], [5.177, 0.056, 6.769], [10.236, 8.836, 7.155], [8.065, 0.122, 8.468], [4.283, 4.93, 12.791], [10.188, 7.579, 13.754], [5.466, 1.416, 12.539], [1.141, 4.42, 7.548], [4.697, 5.555, 5.588], [2.923, 1.604, 14.235], [5.994, 2.928, 12.721], [2.021, 5.082, 5.184], [1.091, 3.98, 5.982], [1.142, 7.965, 11.637], [2.098, 7.751, 10.36], [6.965, 6.523, 6.732], [8.977, 9.942, 9.589], [4.834, 5.122, 9.316], [1.455, 6.554, 9.423], [5.476, 10.496, 8.332], [8.017, 6.744, 9.125], [4.266, 1.364, 6.37], [8.49, 2.088, 6.739], [3.159, 6.142, 5.714], [2.283, 10.496, 5.398], [5.086, 0.189, 9.884], [1.862, 6.209, 13.609], [1.248, 0.638, 10.661], [5.622, 4.589, 10.66], [9.384, 10.019, 6.359], [2.674, 8.983, 5.912], [4.204, 9.258, 6.49], [2.622, 1.268, 6.382], [8.585, 3.684, 6.395], [8.774, 4.814, 7.576], [2.877, 6.382, 7.301], [2.246, 0.265, 9.452], [6.706, 0.15, 6.163], [2.934, 7.616, 5.03], [1.292, 8.655, 6.744], [7.83, 8.89, 19.216], [8.154, 0.487, 6.89], [1.854, 2.555, 5.804], [8.263, 8.853, 10.538], [3.253, 4.681, 9.226], [5.097, 9.201, 10.441], [6.793, 5.316, 13.295], [9.471, 7.399, 6.962], [5.765, 4.486, 12.315], [7.084, 4.106, 5.805], [6.368, 7.2, 11.275], [10.444, 0.747, 11.649], [5.89, 1.035, 11.009], [4.976, 6.746, 9.193], [10.009, 3.853, 5.549], [5.543, 4.683, 7.952], [5.138, 3.318, 18.309], [8.805, 6.417, 11.623], [7.889, 7.274, 10.645], [3.502, 7.327, 11.118], [3.928, 8.538, 17.958], [2.164, 1.002, 7.942], [4.993, 7.632, 10.539], [2.068, 5.464, 8.365], [9.287, 0.711, 10.52], [3.645, 0.876, 9.951], [3.837, 1.355, 12.903], [8.352, 6.4, 7.594], [6.032, 5.204, 6.478], [10.206, 9.215, 8.735], [9.408, 3.379, 21.325], [1.902, 10.239, 20.706], [4.518, 1.13, 19.3], [6.15, 0.384, 13.607], [6.495, 5.583, 17.567], [2.782, 3.534, 17.229], [3.345, 8.64, 21.155], [7.745, 7.834, 14.26], [7.828, 4.368, 19.391], [8.742, 6.063, 13.573], [9.987, 8.723, 22.97], [6.084, 3.602, 20.236], [1.933, 1.644, 22.631], [3.114, 1.603, 20.968], [6.429, 6.458, 15.613], [5.016, 5.657, 19.931], [3.168, 4.994, 14.298], [4.162, 3.421, 21.121], [8.72, 1.46, 21.121], [7.823, 1.283, 17.233], [1.763, 7.459, 17.019], [6.844, 4.795, 21.866], [5.982, 10.467, 20.075], [2.243, 1.934, 19.1], [9.799, 7.073, 21.084], [7.246, 7.786, 22.896], [5.97, 6.659, 21.945], [5.357, 9.226, 18.41], [9.913, 10.214, 20.83], [1.538, 3.595, 20.832], [2.014, 8.691, 22.785], [6.802, 2.201, 21.336], [3.643, 9.374, 16.618], [0.659, 6.966, 22.545], [1.756, 6.855, 20.846], [7.412, 1.225, 19.159], [6.327, 7.323, 18.827], [10.363, 5.08, 19.289], [1.925, 5.07, 22.854], [1.64, 9.217, 15.988], [9.433, 0.163, 17.823], [2.891, 8.448, 19.181], [9.071, 9.379, 14.266], [1.735, 0.324, 17.291], [8.753, 5.283, 21.086], [0.132, 8.792, 18.74], [4.238, 4.989, 17.802], [1.526, 0.844, 14.569], [0.906, 6.942, 18.759], [3.056, 5.216, 21.146], [0.545, 3.428, 22.526], [8.23, 3.083, 16.682], [8.415, 8.582, 21.491], [9.929, 1.462, 22.813], [0.667, 0.306, 18.975], [0.142, 3.891, 17.081], [7.78, 9.959, 16.094], [7.412, 10.376, 21.489], [3.811, 1.792, 17.552], [9.949, 5.253, 22.866], [10.126, 8.975, 15.939], [5.43, 8.431, 20.708], [7.445, 6.852, 20.488], [2.464, 5.233, 19.0], [3.975, 6.806, 22.206], [4.341, 0.063, 21.393], [4.567, 5.275, 15.736], [9.473, 6.866, 17.79], [8.682, 4.818, 17.535], [5.832, 1.009, 16.854], [4.502, 7.064, 17.695], [0.721, 10.312, 22.419], [1.073, 3.583, 18.695], [8.896, 8.759, 17.566], [9.893, 4.409, 13.919], [5.61, 9.88, 15.446], [9.163, 1.023, 14.798], [2.047, 8.728, 14.123], [10.295, 2.15, 19.268], [0.005, 2.123, 12.484], [5.216, 8.002, 14.893], [8.239, 5.617, 15.634], [3.894, 1.336, 15.496], [7.146, 7.841, 16.997], [2.356, 3.176, 14.25], [10.429, 2.566, 14.573]]}, "structure_after_r2SCAN": {"cell_angstrom": [10.5, 10.5, 28.0], "elements": "O O Si Si Si O O O Si O O Si O O Si O Si O Si Si O O O O O Si O Si O O O O Si O Si Si O O Si O O O O Si O O O O O O Si O O Si O O O O O O Si O Si O Si Si O O O Si Si O O O O O O O Hf O O Hf O Hf O Hf Hf O Hf O Hf Hf O O Hf O O O Hf O O O O O O Hf O O Hf O O Hf O O Hf O Hf O Hf O Hf Hf Hf O Hf O Hf O O O Hf O O O O O O O O O Hf O O Hf Ta Ta O Pa O O O O O O O O O Pa", "tags": "11100011100110011011101000011110000000100010011110101111001111101011100022111121112122111221121122212221122111211111211112212211121212112211111211111111111111", "positions_angstrom": [[2.371, 9.156, 9.48], [10.189, 10.18, 12.555], [1.351, 7.669, 13.194], [5.177, 0.056, 6.769], [10.236, 8.836, 7.155], [8.065, 0.122, 8.468], [4.365, 4.77, 12.948], [10.295, 7.71, 13.71], [5.752, 1.631, 12.341], [1.141, 4.42, 7.548], [4.697, 5.555, 5.588], [3.085, 1.803, 13.948], [6.344, 3.115, 12.546], [2.021, 5.082, 5.184], [1.091, 3.98, 5.982], [1.169, 7.913, 11.601], [2.126, 7.764, 10.323], [6.965, 6.523, 6.732], [9.016, 9.997, 9.573], [4.834, 5.223, 9.29], [1.458, 6.588, 9.386], [5.476, 10.496, 8.332], [7.98, 6.839, 9.077], [4.266, 1.364, 6.37], [8.49, 2.088, 6.739], [3.159, 6.142, 5.714], [2.283, 10.496, 5.398], [5.135, 0.256, 9.866], [1.941, 6.236, 13.676], [1.333, 0.763, 10.618], [5.592, 4.779, 10.676], [9.384, 10.019, 6.359], [2.674, 8.983, 5.912], [4.204, 9.258, 6.49], [2.622, 1.268, 6.382], [8.585, 3.684, 6.395], [8.774, 4.814, 7.576], [2.877, 6.382, 7.301], [2.32, 0.306, 9.439], [6.706, 0.15, 6.163], [2.934, 7.616, 5.03], [1.292, 8.655, 6.744], [7.996, 9.394, 18.981], [8.154, 0.487, 6.89], [1.854, 2.555, 5.804], [8.291, 8.953, 10.56], [3.268, 4.732, 9.235], [5.099, 9.3, 10.505], [6.831, 5.577, 13.244], [9.471, 7.399, 6.962], [5.831, 4.648, 12.31], [7.084, 4.106, 5.805], [6.397, 7.3, 11.218], [10.519, 0.895, 11.537], [6.062, 1.174, 10.818], [4.991, 6.851, 9.124], [10.009, 3.853, 5.549], [5.543, 4.683, 7.952], [5.293, 3.843, 18.098], [8.875, 6.494, 11.468], [7.9, 7.379, 10.579], [3.538, 7.344, 11.074], [4.115, 9.072, 17.696], [2.164, 1.002, 7.942], [5.012, 7.719, 10.492], [2.068, 5.464, 8.365], [9.358, 0.813, 10.424], [3.703, 0.951, 9.937], [4.124, 1.55, 12.71], [8.352, 6.4, 7.594], [6.032, 5.204, 6.478], [10.206, 9.215, 8.735], [9.617, 3.887, 21.05], [2.111, 10.747, 20.431], [4.69, 1.585, 18.988], [6.495, 0.631, 13.399], [6.601, 6.026, 17.311], [3.255, 4.142, 16.472], [3.554, 9.148, 20.879], [7.839, 8.066, 13.974], [8.028, 4.85, 19.094], [8.864, 6.253, 13.4], [10.196, 9.231, 22.694], [6.284, 4.141, 19.984], [2.142, 2.152, 22.356], [3.323, 2.111, 20.693], [6.569, 6.902, 15.316], [5.223, 6.181, 19.714], [3.235, 5.044, 14.452], [4.371, 3.929, 20.845], [8.929, 1.968, 20.845], [8.096, 1.702, 16.947], [1.966, 7.888, 16.793], [7.053, 5.304, 21.59], [6.2, 10.977, 19.789], [2.504, 2.575, 18.709], [10.008, 7.581, 20.808], [7.455, 8.294, 22.621], [6.179, 7.168, 21.669], [5.59, 9.747, 18.046], [10.122, 10.722, 20.554], [1.747, 4.103, 20.556], [2.223, 9.199, 22.509], [6.998, 2.695, 21.023], [3.763, 9.884, 16.367], [0.868, 7.474, 22.269], [1.965, 7.363, 20.571], [7.62, 1.721, 18.848], [6.51, 7.804, 18.568], [10.545, 5.537, 19.177], [2.134, 5.578, 22.579], [1.802, 9.628, 15.655], [9.622, 0.576, 17.59], [3.093, 9.032, 18.922], [9.147, 9.588, 14.08], [1.778, 0.769, 16.973], [8.962, 5.791, 20.81], [0.319, 9.22, 18.537], [4.469, 5.534, 17.484], [1.825, 0.855, 14.255], [1.126, 7.381, 18.486], [3.266, 5.724, 20.87], [0.754, 3.936, 22.25], [8.69, 3.444, 16.365], [8.624, 9.09, 21.216], [10.138, 1.971, 22.538], [0.865, 0.728, 18.687], [0.415, 4.483, 16.881], [7.869, 10.321, 15.936], [7.622, 10.884, 21.214], [4.108, 2.391, 17.241], [10.158, 5.762, 22.59], [10.275, 9.323, 15.724], [5.639, 8.939, 20.432], [7.651, 7.35, 20.212], [2.67, 5.621, 18.685], [4.184, 7.314, 21.931], [4.55, 0.572, 21.117], [4.766, 5.91, 15.46], [9.725, 7.252, 17.568], [8.876, 5.285, 17.25], [6.073, 1.633, 16.571], [4.668, 7.586, 17.515], [0.93, 10.821, 22.144], [1.16, 4.075, 18.55], [9.102, 9.158, 17.372], [9.958, 4.598, 13.693], [5.744, 10.428, 15.294], [9.36, 1.24, 14.659], [2.22, 8.79, 13.934], [10.48, 2.587, 19.062], [0.037, 2.274, 12.37], [5.444, 8.555, 14.805], [8.37, 5.958, 15.435], [4.086, 1.739, 15.231], [7.469, 8.172, 16.798], [2.335, 3.265, 13.959], [10.509, 2.826, 14.393]]}, "run_times": ["melt and quench of 2 cells with the learned potential PET-MAD, 64 runs (158 atoms): 1,996 to 6,061 s each on 4 vCPUs (AMD EPYC, Intel Xeon).", "r²SCAN relaxation, 128 runs (158 atoms): 222 to 3,724 s each on 16 vCPUs (AMD EPYC, Intel Xeon).", "HSE06 single point, 4 runs (158 atoms): 370 to 707 s each on 16 vCPUs (AMD EPYC, Intel Xeon)."]}